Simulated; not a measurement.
{"formula": "C15H12Ag2N4O6S", "space_group": "P-1", "property": "orbital make-up of the electronic states", "method": {"name": "r²SCAN+rVV10, with Löwdin's projections of the states", "program": "our DFT code", "known_error": "In our tests on 61 crystals, our DFT code and VASP agreed within 0.05 eV on a centre and 1 point on a share nine times in ten, but another choice of orbitals often changes a share by 10 to 60% of itself, and typically moves a centre by 0.1 eV, or by 0.3 for an early metal's d and 0.7 for a metal's p."}, "notes": ["Our DFT code projects the states on free atoms' orbitals, made orthogonal by Löwdin's method, and our own script averages over energy, so counts and shares are approximate.", "A shell's centre is the mean energy of the middle 80% of its filled states, over all its element's atoms, and its marks are the means around their 10% and 90% points. Its count includes its share of the bonds, so a formally empty shell has one too.", "Energies are from the valence-band top, and states are counted down to −12 eV. A shell may have gaps between its marks, so its centre is a mean and needn't be a level. Weight in a distant band can pull a mark far out, and the centre too.", "The shares of the highest filled and the lowest empty state are means over any states that are degenerate with them. Those within 0.3 eV can differ, since a flatter band nearby can outweigh that state.", "The rest of the states lies in shells that aren't named, such as most elements' outer s, or in no orbital, as between the atoms. Most metals' empty p shells aren't projected on, so their neighbours' counts and shares take in part of that weight.", "The remaining notes are on the crystal's structure and ground state.", "r²SCAN+rVV10 puts Cu's and Ag's filled d levels too high, so such a compound's gap is typically 0.6 to 1.1 eV too narrow, and can close."], "caution": "Some of these results are doubtful; see the notes after them.", "values": {"filled_shells": {"Ag 4d": {"electrons_per_atom": 9.9, "centre_eV": -2.09, "lower_mark_eV": -3.7, "upper_mark_eV": -0.7}, "C 2p": {"electrons_per_atom": 2.8, "centre_eV": -5.37, "lower_mark_eV": -9.9, "upper_mark_eV": -1.7}, "O 2p": {"electrons_per_atom": 4.5, "centre_eV": -3.78, "lower_mark_eV": -8.8, "upper_mark_eV": -0.9}, "N 2p": {"electrons_per_atom": 2.7, "centre_eV": -6.2, "lower_mark_eV": -9.6, "upper_mark_eV": -1.7}, "H 1s": {"electrons_per_atom": 0.7, "centre_eV": -6.25, "lower_mark_eV": -10.3, "upper_mark_eV": -3.5}, "S 3p": {"electrons_per_atom": 3.9, "centre_eV": -4.21, "lower_mark_eV": -7.6, "upper_mark_eV": -0.5}}, "shares_within_0.3_eV_of_the_valence_band_top_percent": {"O 2p": 38, "Ag 4d": 37, "S 3p": 15, "C 2p": 3, "N 2p": 2, "H 1s": 1, "the rest": 4}, "shares_within_0.3_eV_of_the_conduction_band_bottom_percent": {"C 2p": 74, "N 2p": 16, "S 3p": 2, "O 2p": 1, "Ag 4d": 1, "the rest": 6}, "shares_of_the_highest_filled_state_percent": {"O 2p": 37, "Ag 4d": 36, "S 3p": 19, "C 2p": 2, "N 2p": 1, "H 1s": 1, "the rest": 3}, "shares_of_the_lowest_empty_state_percent": {"C 2p": 72, "N 2p": 16, "S 3p": 3, "O 2p": 1, "Ag 4d": 1, "H 1s": 1, "the rest": 6}}, "structure": {"cell": {"a": 8.306, "b": 10.251, "c": 10.744, "alpha": 105.5, "beta": 102.71, "gamma": 97.89}, "sites": [["Ag", "2i", 0.0843, 0.4188, 0.0813], ["Ag", "2i", 0.223, 0.9606, 0.0517], ["C", "2i", 0.1412, 0.1532, 0.6967], ["C", "2i", 0.1444, 0.2188, 0.8302], ["C", "2i", 0.1639, 0.6205, 0.3844], ["C", "2i", 0.2088, 0.2305, 0.6274], ["C", "2i", 0.2209, 0.7339, 0.2367], ["C", "2i", 0.2249, 0.7413, 0.4917], ["C", "2i", 0.2898, 0.8583, 0.3379], ["C", "2i", 0.2916, 0.8612, 0.4682], ["C", "2i", 0.2808, 0.4304, 0.8293], ["C", "2i", 0.2841, 0.3716, 0.6935], ["C", "2i", 0.3659, 0.4526, 0.6288], ["C", "2i", 0.3656, 0.5706, 0.8977], ["C", "2i", 0.3794, 0.6379, 0.0416], ["C", "2i", 0.4482, 0.6444, 0.8315], ["C", "2i", 0.448, 0.5868, 0.6974], ["O", "2i", 0.1079, 0.3128, 0.2821], ["O", "2i", 0.1256, 0.1638, 0.1022], ["O", "2i", 0.1477, 0.1087, 0.2865], ["O", "2i", 0.2407, 0.87, 0.8035], ["O", "2i", 0.3977, 0.0685, 0.9302], ["O", "2i", 0.483, 0.9401, 0.7713], ["N", "2i", 0.1266, 0.1954, 0.2265], ["N", "2i", 0.1624, 0.6159, 0.2583], ["N", "2i", 0.2072, 0.3517, 0.8947], ["N", "2i", 0.3734, 0.9592, 0.834], ["H", "2i", 0.0841, 0.044, 0.6526], ["H", "2i", 0.0914, 0.1582, 0.8859], ["H", "2i", 0.1142, 0.5236, 0.3981], ["H", "2i", 0.2065, 0.1865, 0.5229], ["H", "2i", 0.2206, 0.7416, 0.5918], ["H", "2i", 0.3384, 0.9494, 0.3142], ["H", "2i", 0.3441, 0.956, 0.5507], ["H", "2i", 0.3619, 0.4054, 0.5246], ["H", "2i", 0.3752, 0.5636, 0.0975], ["H", "2i", 0.492, 0.72, 0.0875], ["H", "2i", 0.5122, 0.6504, 0.6498], ["H", "2i", 0.5167, 0.7492, 0.8854], ["S", "2i", 0.2024, 0.7246, 0.0658]], "relaxed_in": "r²SCAN+rVV10", "starting_structure": "a measured one from the Crystallography Open Database"}, "ground_state": {"method": "r²SCAN+rVV10", "program": "our DFT code", "energy_above_hull_meV_per_atom": 445, "magnetic_order": "none"}, "notes_on_the_results": {"notes": ["What a shell has below the lowest energy that is counted, as in the 2s bands of N, O and F, is left out, so its count can be short. That limit may run through a band here, so the marks and centres of H 1s may depend on it.", "The remaining notes are on the crystal's structure and ground state.", "Its volume ends 6% smaller than in the measured structure from which it began. The calculation leaves out thermal and zero-point expansion."]}, "run_times": {"this_property": ["Our DFT code, r²SCAN+rVV10 single point with density of states (80 atoms, 36 k-points, 252-point k-mesh for the density of states): 5.4 min on 16 vCPUs (AMD EPYC)."]}}